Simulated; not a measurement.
{"formula": "MnPdAu2", "space_group": "I-4m2", "property": "plasma frequency and Fermi velocity", "method": {"name": "r²SCAN", "program": "The DFT code and BoltzTraP2 26.3.1", "known_error": "In our tests on 28 metals, its plasma frequencies missed the measured ones by 13% in the median and were mostly too high, most of all in the magnets Fe and FeSn, at 1.7 and 2.6 times the measured."}, "notes": ["BoltzTraP2 interpolated the bands from 278 irreducible k-points. The sums over the Fermi surface are at 300 K, without spin–orbit coupling. The plasma frequency is Drude's, unscreened. All electrons are taken to have one mean free path λ, which isn't calculated. Correlations that make electrons heavier are left out.", "These are the figures of the magnetic order that is given, and can change much with that order.", "The remaining notes are on the crystal's structure and ground state.", "r²SCAN can give a metal moments that are too large, or that the real one lacks, and can choose the wrong order."], "caution": "The crystal's structure or ground state is in some doubt; see the notes after the results.", "structure": {"cell": {"a": 4.01, "c": 8.043}, "sites": [["Mn", "2a", 0, 0, 0], ["Pd", "2c", 0, 0.5, 0.25], ["Au", "2b", 0, 0, 0.5], ["Au", "2d", 0, 0.5, 0.75]], "relaxed_in": "r²SCAN", "starting_structure": "a calculated one from the Open Quantum Materials Database"}, "values": {"plasma_frequency_eV": 6.32, "rms_fermi_velocity_1e5_m_per_s": 9.49, "resistivity_times_mean_free_path_1e-16_ohm_m2": 12.3, "lowest_plasma_frequency_eV": 5.64, "highest_plasma_frequency_eV": 7.49, "resistivity_times_mean_free_path_along_best_axis_1e-16_ohm_m2": 8.44, "resistivity_times_mean_free_path_along_worst_axis_1e-16_ohm_m2": 15.9, "spin_polarisation_of_current_percent": 37}, "ground_state": {"method": "r²SCAN", "program": "dft", "energy_above_hull_meV_per_atom": 0, "magnetic_order": "ferromagnetic", "kind_of_order_is_decided_in_this_method": false}, "notes_on_the_results": {"notes": ["The plasma frequency is 5.64 eV in the ab plane and 7.49 along c, with a root mean square of 6.32.", "The resistivity times λ is 15.9 × 10⁻¹⁶ Ω m² in the ab plane and 8.44 along c, with a harmonic mean of 12.3.", "The mean plasma frequency is 5.23 eV for the majority spin and 3.55 eV for the minority spin, which add in squares. In these sums the two spins have 0.13 and 0.15 states per eV and atom, with root-mean-square velocities of 11.5 and 7.26 × 10⁵ m/s. With one relaxation time, the current's spin polarisation is 37%, in favour of the majority spin.", "The remaining notes are on the crystal's structure and ground state.", "The magnetic order is undecided, since the lowest states are too close to rank with confidence."]}, "run_times": {"this_property": ["r²SCAN single point with band energies, 3 runs (4 atoms, 3,456 k-points, spin-polarised): from 19 s (bands at 105 k-points) to 25 s (bands at 278 k-points) on 16 vCPUs (AMD EPYC), summing to 66 s.", "BoltzTraP2, band interpolation and Boltzmann transport, 2 runs (4 atoms, 5 bands): 11 s (105 irreducible k-points) and 11 s (278 irreducible k-points) on 4 vCPUs (AMD EPYC).", "Together these used 19 vCPU-minutes."]}}